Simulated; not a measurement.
{"formula": "BN", "space_group": "P6_3/mmc", "property": "a dopant's or impurity's charge states, levels and formation energy", "of": {"defect": "Br on N's site"}, "series": ["Guests on N's site in BN (P6_3/mmc)", "Br on N's site in different crystals"], "results": {"r²SCAN+rVV10": {"method": {"name": "r²SCAN+rVV10 supercell at one k-point, searched from several starting structures in PBEsol, corrected for its size, and set against HSE06's band edges, with the energies of the states that are stable or nearly so from a larger supercell of 200 atoms", "program": "VASP 6.6.1 for the supercells and the alignment of the band edges, and our DFT code for the host's permittivities, gap in HSE06 and competing phases, with our own scripts for the search, the relaxations and the size correction", "known_error": "As it's run here, against 16 measured levels of s and p elements on a site (12 in Si or Ge), this method was 0.09 eV off on average, or 7% of the gap (34% at worst), where guessing mid-gap is 31% off. That passed our mark. It gave no value for 2 more. The tests of the method as it's run here weren't blind: the calculation, and our rules for which values count, were refined after results on those cases had been seen, though nothing was fitted to them. Formation energies were checked only for 8 interstitial 3d metals in Si, and were 0.43 eV (16%) from measured ones on average, and mostly too low.", "formation_energies": "They are VASP's, all lowered by 0.05 eV, which is our DFT code's difference from it on single points at a charge of 0, each with its own elements. That is because VASP's PAW files here are lighter. At a charge of +2 the shifted energy still lies about 0.10 eV above our DFT code's."}, "values": {"host_band_gap_in_HSE06_eV": 5.51, "stable_charges": [2, 1, 0, -2], "transition_levels": [{"charges": "+2/+1", "above_valence_band_eV": 1.91, "below_conduction_band_eV": 3.6}, {"charges": "+1/0", "above_valence_band_eV": 2.16, "below_conduction_band_eV": 3.36}, {"charges": "0/-2", "above_valence_band_eV": 4.83, "below_conduction_band_eV": 0.69}], "formation_energy_with_fermi_level_at_valence_band_top_eV": {"+2": 2.85, "+1": 4.76, "0": 6.92, "-1": 11.92, "-2": 16.57, "-3": 22.56}, "formation_energy_with_fermi_level_in_mid_gap_eV": 6.92, "growth_for_these_energies": {"favours_the_defect": "most", "chemical_potentials_from_elements_at_0_K_eV": {"Br": -1.08, "N": -2.81}, "in_equilibrium_with": ["elemental B", "Br₂ gas at 1000 K and 1 bar"]}, "unpaired_electrons": {"+2": 0, "+1": 1, "0": 0, "-2": 0}, "capture_of_a_carrier": {"charge_before": 1, "captures": "electron", "zero_phonon_line_eV": 3.36, "relaxation_energy_eV": 1.11, "mean_phonon_energy_meV": 72, "huang_rhys_factor": 15.4, "classical_barrier_to_nonradiative_capture_eV": 1.13, "emission_peak_if_radiative_eV": 2.24, "emission_width_at_300_K_eV": 0.71}}, "bader_charges": {"method": "Bader's partition of r²SCAN+rVV10's density in our DFT code, on VASP's structures and spins, in units of e. They are usually much smaller than formal charges.", "by_the_cell's_charge": {"+2": {"guest": -0.58, "atom_that_it_replaces": -2.31, "nearest_neighbours": [{"element": "B", "count": 3, "mean_charge": 2.21, "in_the_perfect_crystal": 2.31}]}, "+1": {"guest": -0.56, "atom_that_it_replaces": -2.31, "nearest_neighbours": [{"element": "B", "count": 3, "mean_charge": 1.99, "in_the_perfect_crystal": 2.31}]}, "0": {"guest": -0.53, "atom_that_it_replaces": -2.31, "nearest_neighbours": [{"element": "B", "count": 4, "mean_charge": 1.87, "in_the_perfect_crystal": 2.31}]}, "−2": {"guest": -0.6, "atom_that_it_replaces": -2.31, "nearest_neighbours": [{"element": "B", "count": 1, "mean_charge": 0.78, "in_the_perfect_crystal": 2.31}]}}}, "second_code": {"method": "Our DFT code repeated the stable states in r²SCAN+rVV10 as single points on VASP's structures and spins, with its own PAW files and its own energies of the elements. It then searched each for a lower electronic state, with the spin free and the atoms held. The structures, the band edges, any change in a larger supercell and any hydrogen-like estimate are taken from the first calculation, so those aren't checked.", "levels_above_valence_band": {"(+2/+1)": {"VASP_eV": 1.91, "dft_eV": 1.95, "difference_as_percent_of_the_gap": 0.7}, "(+1/0)": {"VASP_eV": 2.16, "dft_eV": 2.22, "difference_as_percent_of_the_gap": 1.1}, "(0/−2)": {"VASP_eV": 4.83, "dft_eV": 4.84, "difference_as_percent_of_the_gap": 0.3}}, "formation_energy_from_the_elements_in_mid_gap": {"VASP_eV": 8.7, "dft_eV": 8.65, "difference_as_percent": -0.5}, "search_by_charge": {"+2": "It found no state more than 0.05 eV lower.", "+1": "It found no state more than 0.05 eV lower.", "0": "It found no state more than 0.05 eV lower.", "−2": "It found no state more than 0.05 eV lower."}}, "g0w0": {"method": "Our DFT code ran G₀W₀ from r²SCAN, without spin–orbit coupling, on the host's own cell, with a k-mesh of 6×6×2, and on the defect's closed shells, with the supercell's 96 sites and one k-point. A closed shell's quasiparticle gives the level with the atoms held, and our own code corrects that for the cell's size, taking its charge as a point. VASP's energy of the relaxation that follows is added where an electron leaves, and subtracted where one arrives. A level that takes several electrons at once is the mean of its steps. These levels weren't converged in the cell's size or checked against measurements, and a d or f level can depend strongly on the functional from which G₀W₀ starts.", "host's_gap_eV": 6.34, "levels": {"(+2/+1)": {"r²SCAN+rVV10's_level_as_percent_of_HSE06's_gap": 35, "G₀W₀'s_level_above_its_valence_band_eV": 2.34, "as_percent_of_its_gap": 37, "steps": [{"from_charge": 2, "to_charge": 1, "G₀W₀'s_level_with_the_atoms_held_eV": 3.34, "r²SCAN+rVV10's_relaxation_energy_eV": 0.9, "change_in_a_larger_supercell_eV": -0.1}]}, "(+1/0)": {"r²SCAN+rVV10's_level_as_percent_of_HSE06's_gap": 39, "G₀W₀'s_level_above_its_valence_band_eV": 2.41, "as_percent_of_its_gap": 38, "steps": [{"from_charge": 0, "to_charge": 1, "G₀W₀'s_level_with_the_atoms_held_eV": 1.43, "r²SCAN+rVV10's_relaxation_energy_eV": 1.1, "change_in_a_larger_supercell_eV": -0.12}]}, "(0/−2)": {"r²SCAN+rVV10's_level_as_percent_of_HSE06's_gap": 88, "G₀W₀'s_level_above_its_valence_band_eV": 5.22, "as_percent_of_its_gap": 82, "steps": [{"from_charge": 0, "to_charge": -1, "G₀W₀'s_level_with_the_atoms_held_eV": 6.17, "r²SCAN+rVV10's_relaxation_energy_eV": 0.7, "change_in_a_larger_supercell_eV": 0.03}, {"from_charge": -2, "to_charge": -1, "G₀W₀'s_level_with_the_atoms_held_eV": 3.14, "r²SCAN+rVV10's_relaxation_energy_eV": 1.85, "change_in_a_larger_supercell_eV": -0.04}]}}}}, "HSE06": {"method": {"name": "HSE06 supercell at one k-point, with the atoms relaxed from where r²SCAN+rVV10 left them after a search in PBEsol, and also from where the other hybrid did, and corrected for its size, with r²SCAN+rVV10's changes of energy in a larger supercell of 200 atoms", "program": "Our DFT code, after the semilocal runs in VASP 6.6.1, with our own scripts for the search, the relaxations and the size correction", "known_error": "As it's run here, against 18 measured levels of s and p elements on a site (13 in Si or Ge), this method was 0.08 eV off on average, or 9% of the gap (36% at worst), and mostly too high, where guessing mid-gap is 32% off. That passed our mark. The tests of the method as it's run here weren't blind: the calculation, and our rules for which values count, were refined after results on those cases had been seen, though nothing was fitted to them."}, "values": {"host_band_gap_eV": 5.51, "stable_charges": [2, 1, 0, -2], "transition_levels": [{"charges": "+2/+1", "above_valence_band_eV": 2.05, "below_conduction_band_eV": 3.47}, {"charges": "+1/0", "above_valence_band_eV": 2.33, "below_conduction_band_eV": 3.19}, {"charges": "0/-2", "above_valence_band_eV": 4.87, "below_conduction_band_eV": 0.65}], "capture_of_a_carrier": {"charge_before": 1, "captures": "electron", "zero_phonon_line_eV": 3.19, "relaxation_energy_eV": 1.28, "mean_phonon_energy_meV": 64, "huang_rhys_factor": 19.9, "classical_barrier_to_nonradiative_capture_eV": 0.71, "emission_peak_if_radiative_eV": 1.9, "emission_width_at_300_K_eV": 0.74}}}, "DD-RSH-CAM": {"method": {"name": "DD-RSH-CAM supercell at one k-point, with the atoms relaxed from where r²SCAN+rVV10 left them after a search in PBEsol, and also from where the other hybrid did, and corrected for its size, with r²SCAN+rVV10's changes of energy in a larger supercell of 200 atoms", "program": "Our DFT code, after the semilocal runs in VASP 6.6.1, with our own scripts for the search, the relaxations and the size correction", "known_error": "As it's run here, against 16 measured levels of s and p elements on a site (13 in Si or Ge), this method was 0.10 eV off on average, or 10% of the gap (42% at worst), and mostly too high, where guessing mid-gap is 31% off. That passed our mark. It gave no value for 2 more. The tests of the method as it's run here weren't blind: the calculation, and our rules for which values count, were refined after results on those cases had been seen, though nothing was fitted to them."}, "values": {"host_band_gap_eV": 6.73, "stable_charges": [2, 1, 0, -2, -3], "transition_levels": [{"charges": "+2/+1", "above_valence_band_eV": 2.82, "below_conduction_band_eV": 3.91}, {"charges": "+1/0", "above_valence_band_eV": 3.23, "below_conduction_band_eV": 3.5}, {"charges": "0/-2", "above_valence_band_eV": 5.67, "below_conduction_band_eV": 1.06}, {"charges": "-2/-3", "above_valence_band_eV": 6.71, "below_conduction_band_eV": 0.02}], "capture_of_a_carrier": {"charge_before": 1, "captures": "electron", "zero_phonon_line_eV": 3.5, "relaxation_energy_eV": 1.36, "mean_phonon_energy_meV": 65, "huang_rhys_factor": 20.9, "classical_barrier_to_nonradiative_capture_eV": 0.84, "emission_peak_if_radiative_eV": 2.14, "emission_width_at_300_K_eV": 0.76}}}}, "agreement": "The functionals r²SCAN+rVV10, HSE06 and DD-RSH-CAM agree that this defect can turn positive (a donor level) or negative (an acceptor level), but not on its charges: in r²SCAN+rVV10 and HSE06 it is stable at a charge of +2, +1, 0 and −2; in DD-RSH-CAM at +2, +1, 0, −2 and −3. A level counts here however deep it is, and needn't dope the crystal. Of the levels that can be compared, (+1/0) differs most: r²SCAN+rVV10, HSE06 and DD-RSH-CAM put it 39%, 42% and 48% of the way up their gaps, and differ by 9% of the gap. These results aren't independent: the hybrids start from r²SCAN+rVV10's structures and spins, or from each other's, and try no other charge, and r²SCAN+rVV10 takes HSE06's band edges.", "formation_energy_from_the_elements_in_mid_gap": {"about": "The guest comes from its element at 0 K, and any atom that it replaces returns to its own, so no compound limits their chemical potentials. The Fermi level is in the middle of HSE06's gap, and each method has its own lowest charge there. The elements have r²SCAN's structures and magnetic orders in each method, but for weak moments and moves worth under 0.05 eV, and any change that r²SCAN found in a larger supercell is added in each. Unless it's noted otherwise, the r²SCAN and rev-vdW-DF2 values are VASP's, shifted by our DFT code's difference from it on single points in r²SCAN. The HSE06 value comes from the same code and supercells as its levels, with no dispersion forces. The rev-vdW-DF2 value comes from single points in VASP on r²SCAN's structures and spins, at each charge within 0.5 eV of the lowest in r²SCAN. HSE06's and rev-vdW-DF2's formation energies haven't been checked against measurements.", "r²SCAN+rVV10": {"program": "VASP, shifted towards our DFT code", "charge": 0, "energy_eV": 8.65}, "HSE06": {"program": "our DFT code", "charge": 0, "energy_eV": 8.96, "by_charge_with_fermi_level_at_valence_band_top_eV": {"+2": 4.58, "+1": 6.63, "0": 8.96, "−2": 18.69}}, "rev-vdW-DF2": {"program": "VASP, shifted towards our DFT code", "charge": 0, "energy_eV": 8.1}, "agreement": {"on_the_sign": "they agree", "spread_eV": 0.86, "spread_as_percent_of_the_mean_size": 10}}, "explaining_quantities": {"about": "These are for the first supercell, and the charges that came out stable, except those whose energy is only an estimate. Each functional relaxes from the last one's structure, and stops once it's predicted to gain under 8 meV more (16 in r²SCAN, after its first step), so distances may be a few hundredths of an Å off its own minimum, or still the last one's. One k-point can split bonds that should be equal, by as much as 6% for a soft centre in a narrow gap, and so a splitting of that size doesn't show a real distortion. A guest's move off its site may be false too. Orbitals are Kohn–Sham ones at the supercell's one k-point, which misses the band edges, and count from that functional's own valence-band top with no correction for the cell's charge, so they aren't transition levels. The nearest atoms needn't all be bonded.", "host_band_edges_on_r²SCAN+rVV10's_structure_with_the_mean_potentials_aligned": {"r²SCAN+rVV10": {"valence_band_top_eV": 0.0, "conduction_band_bottom_eV": 4.76}, "HSE06": {"valence_band_top_eV": -0.55, "conduction_band_bottom_eV": 4.96}}, "host_static_permittivity_in_r²SCAN_principal_values": [3.2, 6.3, 6.3], "r²SCAN+rVV10": {"moments_and_shares": "within VASP's atomic spheres", "nearest_atoms_of_the_replaced_atom_Å": {"B": [1.44, 1.44, 1.44]}, "by_charge": {"+2": {"nearest_atoms_Å": {"B": [2.01, 2.02, 2.03]}, "guest_off_its_site_Å": 1.02, "largest_move_of_a_host_atom_Å": 0.43, "the_cell's_moment_μB": 0, "highest_filled_orbital": {"eV": -0.15, "percent_on_the_guest": 0}, "lowest_empty_orbital": {"eV": 3.2, "percent_on_the_guest": 12}}, "+1": {"nearest_atoms_Å": {"B": [2.04, 2.15, 2.17]}, "guest_off_its_site_Å": 1.2, "largest_move_of_a_host_atom_Å": 0.53, "the_cell's_moment_μB": 1, "moment_on_the_guest_μB": 0.12, "highest_filled_orbital": {"eV": 1.7, "percent_on_the_guest": 24}, "lowest_empty_orbital": {"eV": 3.0, "percent_on_the_guest": 20}}, "0": {"nearest_atoms_Å": {"B": [2.09, 2.31, 2.36, 2.48]}, "guest_off_its_site_Å": 1.4, "largest_move_of_a_host_atom_Å": 0.61, "the_cell's_moment_μB": 0, "highest_filled_orbital": {"eV": 1.29, "percent_on_the_guest": 30}, "lowest_empty_orbital": {"eV": 4.61, "percent_on_the_guest": 7}}, "-2": {"nearest_atoms_Å": {"B": [2.01, 2.55, 2.72]}, "guest_off_its_site_Å": 1.85, "largest_move_of_a_host_atom_Å": 1.31, "the_cell's_moment_μB": 0, "highest_filled_orbital": {"eV": 1.75, "percent_on_the_guest": 16}, "lowest_empty_orbital": {"eV": 4.83, "percent_on_the_guest": 10}}}}, "HSE06": {"moments_and_shares": "Hirshfeld's and Voronoi's, in our DFT code", "nearest_atoms_of_the_replaced_atom_Å": {"B": [1.44, 1.44, 1.44]}, "by_charge": {"+2": {"nearest_atoms_Å": {"B": [1.99, 2.0, 2.01]}, "guest_off_its_site_Å": 0.99, "largest_move_of_a_host_atom_Å": 0.37, "the_cell's_moment_μB": 0, "highest_filled_orbital": {"eV": -0.14, "percent_on_the_guest": 0}, "lowest_empty_orbital": {"eV": 3.99, "percent_on_the_guest": 8}}, "+1": {"nearest_atoms_Å": {"B": [1.99, 1.99, 2.29]}, "guest_off_its_site_Å": 1.14, "largest_move_of_a_host_atom_Å": 0.55, "the_cell's_moment_μB": 1, "moment_on_the_guest_μB": 0.14, "highest_filled_orbital": {"eV": 1.99, "percent_on_the_guest": 13}, "lowest_empty_orbital": {"eV": 4.1, "percent_on_the_guest": 10}}, "0": {"nearest_atoms_Å": {"B": [2.04, 2.27, 2.33, 2.44]}, "guest_off_its_site_Å": 1.38, "largest_move_of_a_host_atom_Å": 0.55, "the_cell's_moment_μB": 0, "highest_filled_orbital": {"eV": 1.61, "percent_on_the_guest": 20}, "lowest_empty_orbital": {"eV": 5.45, "percent_on_the_guest": 7}}, "-2": {"nearest_atoms_Å": {"B": [1.98, 2.55, 2.67]}, "guest_off_its_site_Å": 1.87, "largest_move_of_a_host_atom_Å": 1.31, "the_cell's_moment_μB": 0, "highest_filled_orbital": {"eV": 1.81, "percent_on_the_guest": 17}, "lowest_empty_orbital": {"eV": 5.6, "percent_on_the_guest": 5}}}}, "DD-RSH-CAM": {"moments_and_shares": "Hirshfeld's and Voronoi's, in our DFT code", "nearest_atoms_of_the_replaced_atom_Å": {"B": [1.44, 1.44, 1.44]}, "by_charge": {"+2": {"nearest_atoms_Å": {"B": [1.98, 1.99, 1.99]}, "guest_off_its_site_Å": 0.93, "largest_move_of_a_host_atom_Å": 0.34, "the_cell's_moment_μB": 0, "highest_filled_orbital": {"eV": -0.15, "percent_on_the_guest": 0}, "lowest_empty_orbital": {"eV": 5.24, "percent_on_the_guest": 8}}, "+1": {"nearest_atoms_Å": {"B": [1.98, 1.99, 2.29]}, "guest_off_its_site_Å": 1.1, "largest_move_of_a_host_atom_Å": 0.56, "the_cell's_moment_μB": 1, "moment_on_the_guest_μB": 0.13, "highest_filled_orbital": {"eV": 2.27, "percent_on_the_guest": 13}, "lowest_empty_orbital": {"eV": 5.42, "percent_on_the_guest": 9}}, "0": {"nearest_atoms_Å": {"B": [2.01, 2.28, 2.34, 2.45]}, "guest_off_its_site_Å": 1.35, "largest_move_of_a_host_atom_Å": 0.54, "the_cell's_moment_μB": 0, "highest_filled_orbital": {"eV": 1.93, "percent_on_the_guest": 19}, "lowest_empty_orbital": {"eV": 6.6, "percent_on_the_guest": 7}}, "-2": {"nearest_atoms_Å": {"B": [1.97, 2.56, 2.67]}, "guest_off_its_site_Å": 1.86, "largest_move_of_a_host_atom_Å": 1.3, "the_cell's_moment_μB": 0, "highest_filled_orbital": {"eV": 1.93, "percent_on_the_guest": 18}, "lowest_empty_orbital": {"eV": 6.82, "percent_on_the_guest": 5}}, "-3": {"nearest_atoms_Å": {"B": [2.12, 2.51, 2.52]}, "guest_off_its_site_Å": 2.82, "largest_move_of_a_host_atom_Å": 1.35, "the_cell's_moment_μB": 1, "moment_on_the_guest_μB": 0.05, "highest_filled_orbital": {"eV": 3.46, "percent_on_the_guest": 6}, "lowest_empty_orbital": {"eV": 6.08, "percent_on_the_guest": 4}}}}}, "structure": {"host": {"relaxed_in": "r²SCAN+rVV10", "relaxed_by": "our DFT code", "cell": {"a": 2.501, "c": 6.529}, "sites": [["B", "2c", "1/3", "2/3", 0.25], ["N", "2d", "1/3", "2/3", 0.75]], "starting_structure": "a measured one from the Crystallography Open Database"}, "defect_in_r²SCAN+rVV10": {"supercell_vectors_Å": [[3.751, -6.497, 6.529], [-7.502, 0.0, 6.529], [-5.001, -8.662, 0.0]], "the_16_nearest_atoms_from_the_guest_by_charge_Å": {"+2": [["B", 1.51, -0.86, -1.0], ["B", 0.01, 1.72, -1.05], ["B", -1.47, -0.85, -1.1], ["B", 0.02, 0.0, 2.68], ["N", 2.57, 0.01, -1.1], ["N", 1.29, -2.21, -1.14], ["N", 1.3, 2.2, -1.17], ["N", -1.27, 2.21, -1.18], ["N", -1.24, -2.2, -1.23], ["N", -2.54, 0.02, -1.22], ["N", 1.27, -0.72, 2.56], ["N", -1.23, -0.72, 2.59], ["N", 0.02, 1.45, 2.59], ["B", 0.02, -2.92, -1.15], ["B", -2.53, 1.47, -1.14], ["B", 2.55, 1.46, -1.1]], "+1": [["B", 1.4, -0.81, -1.24], ["B", -0.02, 1.56, -1.48], ["B", -1.36, -0.76, -1.51], ["B", 0.0, 0.0, 2.59], ["N", 2.53, 0.01, -1.34], ["N", 1.26, -2.2, -1.37], ["N", 1.26, -0.73, 2.5], ["N", -1.26, -0.72, 2.51], ["N", 0.0, 1.45, 2.52], ["N", 1.26, 2.17, -1.47], ["N", -1.29, 2.19, -1.43], ["N", -1.25, -2.17, -1.5], ["N", -2.54, 0.02, -1.46], ["B", 2.51, 1.46, -1.35], ["B", 0.0, -2.9, -1.39], ["B", -2.54, 1.47, -1.38]], "0": [["B", 1.21, -0.65, -1.57], ["B", -1.26, -0.58, -1.85], ["B", -0.09, 1.47, -1.85], ["B", -0.05, 0.08, 2.48], ["N", 1.22, -0.66, 2.45], ["N", -1.32, -0.65, 2.44], ["N", -0.05, 1.54, 2.42], ["N", 1.19, -2.09, -1.65], ["N", 2.45, 0.09, -1.6], ["N", -1.28, -2.05, -1.79], ["N", 1.19, 2.21, -1.76], ["N", -2.55, 0.1, -1.72], ["N", -1.31, 2.23, -1.69], ["B", 1.21, -2.08, 2.18], ["B", -0.05, -2.81, -1.66], ["B", 2.45, 0.07, 2.19]], "-2": [["B", -0.98, -0.55, 1.66], ["B", 0.5, -1.56, 1.95], ["B", 0.46, 1.15, -2.42], ["B", -0.78, -1.01, -2.42], ["N", -0.8, 0.44, -2.62], ["B", 1.86, 0.5, 2.05], ["N", -2.02, 0.9, 1.77], ["N", 1.85, -0.97, 2.02], ["N", 1.72, 0.43, -2.36], ["N", 0.79, 1.3, 2.59], ["N", 0.47, -1.76, -2.41], ["B", 1.72, -1.02, -2.29], ["B", -2.14, -1.7, 1.39], ["B", 0.57, 2.55, 1.91], ["B", -2.02, 1.14, -2.26], ["N", 0.47, 2.58, -2.18]]}}}, "notes": {"on all the methods": ["Charges from +2 to −4 were calculated, in a supercell of 96 atoms whose images lie 9.9 Å apart. There, at one mean-value k-point, away from Γ, VASP relaxed 66 defect structures with PBEsol, and then, with r²SCAN+rVV10, the best at each charge that the defect held. A relaxation stops, often at its first step in the second functional, once it is predicted to gain under 4 meV more in the first or 8 meV in the second (16 after its first step), and that gain is counted. One that runs out of steps may have up to 50 meV left. The size correction (after Kumagai and Oba) uses a static permittivity of 3.2 to 6.3 by axis. Of the structures in PBEsol, 36 began from random distortions, at charges of +2, +1, 0, −1 and −2. Where PBEsol left other forms near the best there, the lowest few were relaxed in r²SCAN+rVV10 too. Last, five in PBEsol began from the best structure of a nearby charge. That stage, with its finds carried to nearby charges, lowered the first supercell's own state by 0.90 eV at −2 and 1.14 eV at −3.", "Only the nearest neighbours are listed, so longer bonds may be left out.", "Every value leaves out spin–orbit coupling, which in r²SCAN+rVV10 hardly changes the host's gap.", "The host was relaxed with its symmetry kept. On a coarser k-mesh that both codes took, VASP's gap with the supercell's PAW files differs from our DFT code's in HSE06 by −0.008 eV (−0.1%), and in DD-RSH-CAM by −0.008 eV (−0.1%).", "DD-RSH-CAM's share of exact exchange comes from the electronic permittivity in r²SCAN, and wasn't made self-consistent. Fitted to the screening in the random-phase approximation on r²SCAN's bands, its inverse range is 1.42 Å⁻¹.", "The search can still miss a lower structure. In 91 settled defects of a random sample, twelve further random starting structures at each charge that they held lowered the least energy at some Fermi level by over 0.1 eV in 11, in r²SCAN's first supercell. The median of those falls was 0.4 eV (17% of the gap), and the largest 1.9 eV. Counting unstable charges too, 27 of 424 states fell by over 0.1 eV. This record's values include no such further random structures.", "To scale any error here, 0.1 eV is 1.8% of this crystal's gap in HSE06. The tests and other runs of ours that the methods' notes cite mostly used earlier builds of the programs."], "on r²SCAN+rVV10": ["Aligned by the mean electrostatic potential, HSE06's valence-band top lies 0.55 eV below r²SCAN+rVV10's, and its conduction-band bottom 0.21 eV above r²SCAN+rVV10's, whose gap is 4.76 eV with the supercell's settings. Unless it is said below, a deep level stays put while those edges move, so its depth changes by that edge's shift.", "With r²SCAN+rVV10, VASP also relaxed the states that are stable or nearly so in a larger supercell, of 200 atoms whose images lie 12.5 Å apart, and corrected them likewise. That changed their energies by +0.03 eV at +2, −0.08 eV at +1, −0.19 eV at 0, −0.16 eV at −1 and −0.20 eV at −2. The results include those changes, while the structures and the relaxation that follows a capture are the first cell's. Any other charge takes the change of the nearest one that was repeated. Counting from the valence-band top, the first cell alone gave (+2/+1) at 2.02 eV; (+1/0) at 2.27 eV; (0/−2) at 4.83 eV. A still larger cell might move (+2/+1), (+1/0) and the formation energy by up to as much again, either way.", "The level (0/−2) takes more than one electron at once (negative U), and there the charge −1 lies 0.17 eV higher.", "At a charge of +2, it has 3 B at 2.02 Å, where N had 3 B at 1.44 Å, and lies 1.0 Å off the site. At a charge of +1, with one unpaired electron and 70% of the atoms' spin on two B and one Br, it has 3 B at 2.04 to 2.17 Å, where N had 3 B at 1.44 Å, and lies 1.2 Å off the site. At a charge of 0, it has 4 B at 2.09 to 2.48 Å, where N had 3 B at 1.44 Å, and lies 1.4 Å off the site. At a charge of −2, it has 1 B at 2.01 Å, where N had 3 B at 1.44 Å (of which 2 B are now 2.55 to 3.07 Å away), and lies 1.8 Å off the site, and one N atom has moved 1.3 Å off its site.", "At a charge of +1 the defect can capture an electron from the conduction-band bottom, which frees 3.36 eV. The atoms then move, by 2.8 amu^½ Å in mass-weighted distance, and give 1.11 eV to phonons, so the emission peaks at 2.24 eV. Of that relaxation, 0.13 eV is the correction for the cell's size, mostly for the ions' polarisation beyond it. The motion and its forces are only those within the cell. By the forces that set off that motion, the phonons' mean energy is 72 meV, and so the Huang–Rhys factor is 15. That makes the band 0.67 eV wide at half its height in the cold, and 0.71 eV at 300 K. The two states' parabolas cross 1.1 eV up, which is the classical barrier to capture without light. Any error in HSE06's gap passes into these energies. Stiff modes rule the phonons' mean energy, so the Huang–Rhys factor is a lower bound. In our tests of an earlier version of this method in GaN, emission peaks were 0.15 to 0.9 eV too low, or 4 to 26% of its gap.", "Each layer's mean position in its plane was held, since in a supercell one defect can make whole layers slide, as it couldn't in a large crystal.", "With the Fermi level at the valence-band top, the formation energy is 29.52 eV at a charge of −4. By these runs that charge is never stable, and in a larger cell the defect may not keep it.", "Br₂ and N₂ are taken as no richer than at 1000 K and 1 bar, and all else is at 0 K.", "The supercell's shape and volume were held, and the strain around this Br reaches its images, so the formation energies may be too high or too low.", "The size correction reaches 2.6 eV in the first supercell, so the energy at a charge of +2 and −3 is less sure. HSE06 often makes so wide a gap too narrow, by a few tenths of an eV or, in the widest, by over 2 eV, so levels may lie further from one edge or both than is given, and one just inside the true gap may be missed. The edges' error also passes into the formation energies of charged states, and of those with a shallow or localised carrier.", "The chemical potentials rest on energies at 0 K in r²SCAN+rVV10, by our DFT code, of the elements, the host and any competing phases, each relaxed within its symmetry and searched for lower magnetic states in small cells. Those phases were picked from lists of known and predicted crystals by earlier calculations and learned potentials' estimates, so one may have been missed. Unmeasured cells that seem to be only the host with a little of the guest weren't counted."], "on HSE06": ["Our DFT code then relaxed the perfect cell and eight of the defect's structures in HSE06, on the same lattice but without dispersion forces. The perfect cell's atoms hardly moved. The valence-band top is the perfect cell's highest level, moved by HSE06's step from its k-point to the true top, and the gap of 5.5 eV is HSE06's by our DFT code.", "At each structure's end our DFT code searched for a lower electronic state, with the net spin free. The atoms were held in that search, so it can miss a state that is lower only once they have moved. For the states that count it found none more than 0.03 eV lower.", "At a charge of +1 the defect was also relaxed from the structure and spin that it has in DD-RSH-CAM, which gave the state that counts, whose gain on relaxing is from there.", "With r²SCAN+rVV10, VASP also relaxed the states that are stable or nearly so in a larger supercell, of 200 atoms whose images lie 12.5 Å apart, and corrected them likewise. That changed their energies by +0.03 eV at +2, −0.08 eV at +1, −0.19 eV at 0, −0.16 eV at −1 and −0.20 eV at −2. HSE06 wasn't run in that cell, and its energies at those charges are given the same changes. A still larger cell might move a level by up to as much again, either way. Any other charge takes the change of the nearest one that was repeated.", "As the Fermi level rises through the gap, the defect's charge goes from +2 to +1, then 0, then −2. (+2/+1) lies 2.05 eV above the valence-band top and 3.47 eV below the conduction-band bottom. (+1/0) lies 2.33 eV above the valence-band top and 3.19 eV below the conduction-band bottom. (0/−2) lies 4.87 eV above the valence-band top and 0.65 eV below the conduction-band bottom. It takes more than one electron at once (negative U), and there the charge −1 lies 0.23 eV higher.", "Counting from the valence-band top, the study from r²SCAN+rVV10's energies, in the same gap, has (+2/+1) at 1.91 eV; (+1/0) at 2.16 eV; (0/−2) at 4.82 eV.", "At a charge of +2, it has 3 B at 2.00 Å, where N had 3 B at 1.44 Å, and lies 1.0 Å off the site. At a charge of +1, with one unpaired electron and 44% of the atoms' spin on one B, it has 3 B at 1.99 to 2.29 Å, where N had 3 B at 1.44 Å, and lies 1.1 Å off the site. At a charge of 0, it has 4 B at 2.04 to 2.44 Å, where N had 3 B at 1.44 Å, and lies 1.4 Å off the site. At a charge of −2, it has 1 B at 1.98 Å, where N had 3 B at 1.44 Å (of which 2 B are now 2.55 to 3.08 Å away), and lies 1.9 Å off the site, and one N atom has moved 1.3 Å off its site.", "The defect's own relaxation in HSE06 gained 0.04 eV at +2, 0.02 eV at +1, 0.05 eV at 0, 0.06 eV at −1, 0.05 eV at −2, 0.06 eV at −3 and 0.07 eV at −4.", "At a charge of +1 the defect can capture an electron from the conduction-band bottom, which frees 3.19 eV. The atoms then move, by 3.5 amu^½ Å in mass-weighted distance, and give 1.28 eV to phonons, so the emission peaks at 1.90 eV. Of that relaxation, 0.13 eV is the correction for the cell's size, mostly for the ions' polarisation beyond it. The motion and its forces are only those within the cell. By the forces that set off that motion, the phonons' mean energy is 64 meV, and so the Huang–Rhys factor is 20. That makes the band 0.68 eV wide at half its height in the cold, and 0.74 eV at 300 K. The two states' parabolas cross 0.71 eV up, which is the classical barrier to capture without light. Any error in HSE06's gap passes into these energies. Stiff modes rule the phonons' mean energy, so the Huang–Rhys factor is a lower bound. This hybrid's light, as it's calculated here, wasn't checked against measurement.", "Each layer's mean position in its plane was held, since in a supercell one defect can make whole layers slide, as it couldn't in a large crystal.", "HSE06 often makes so wide a gap too narrow, by a few tenths of an eV or, in the widest, by over 2 eV, so levels may lie further from one edge or both than is given, and one just inside the true gap may be missed."], "on DD-RSH-CAM": ["Our DFT code then relaxed the perfect cell and eight of the defect's structures in DD-RSH-CAM, on the same lattice but without dispersion forces. The perfect cell's atoms hardly moved. The valence-band top is the perfect cell's highest level, moved by DD-RSH-CAM's step from its k-point to the true top, and the gap of 6.7 eV is DD-RSH-CAM's by our DFT code. DD-RSH-CAM's share of exact exchange falls from 100% at short range to 26% at long range, which is the inverse of the crystal's electronic permittivity, and is half way between at 0.3 Å.", "At each structure's end our DFT code searched for a lower electronic state, with the net spin free. The atoms were held in that search, so it can miss a state that is lower only once they have moved. For the states that count it found none more than 0.03 eV lower.", "At a charge of +1 the defect was also relaxed from the structure and spin that it has in HSE06, which gave no clearly lower state that it holds tightly.", "With r²SCAN+rVV10, VASP also relaxed the states that are stable or nearly so in a larger supercell, of 200 atoms whose images lie 12.5 Å apart, and corrected them likewise. That changed their energies by +0.03 eV at +2, −0.08 eV at +1, −0.19 eV at 0, −0.16 eV at −1 and −0.20 eV at −2. DD-RSH-CAM wasn't run in that cell, and its energies at those charges are given the same changes. A still larger cell might move a level by up to as much again, either way. Any other charge takes the change of the nearest one that was repeated.", "As the Fermi level rises through the gap, the defect's charge goes from +2 to +1, then 0, then −2, then −3. (+2/+1) lies 2.82 eV above the valence-band top and 3.91 eV below the conduction-band bottom. (+1/0) lies 3.23 eV above the valence-band top and 3.50 eV below the conduction-band bottom. (0/−2) lies 5.67 eV above the valence-band top and 1.06 eV below the conduction-band bottom. It takes more than one electron at once (negative U), and there the charge −1 lies 0.15 eV higher. (−2/−3) lies 6.71 eV above the valence-band top and 0.02 eV below the conduction-band bottom.", "Counting from the valence-band top, the study from r²SCAN+rVV10's energies, in HSE06's gap of 5.5 eV, has (+2/+1) at 1.91 eV; (+1/0) at 2.16 eV; (0/−2) at 4.82 eV. That puts (+2/+1) 3.60 eV, (+1/0) 3.36 eV and (0/−2) 0.69 eV below HSE06's conduction-band bottom.", "At a charge of +2, it has 3 B at 1.99 Å, where N had 3 B at 1.44 Å, and lies 0.9 Å off the site. At a charge of +1, with one unpaired electron and 46% of the atoms' spin on one B, it has 3 B at 1.98 to 2.29 Å, where N had 3 B at 1.44 Å, and lies 1.1 Å off the site. At a charge of 0, it has 4 B at 2.01 to 2.45 Å, where N had 3 B at 1.44 Å, and lies 1.3 Å off the site. At a charge of −2, it has 1 B at 1.97 Å, where N had 3 B at 1.44 Å (of which 2 B are now 2.56 to 3.08 Å away), and lies 1.9 Å off the site, and one N atom has moved 1.3 Å off its site. At a charge of −3, with one unpaired electron and 50% of the atoms' spin on two B, it has 3 B at 2.12 to 2.52 Å, where N had 3 B at 1.44 Å (of which 3 B are now 2.78 to 4.11 Å away), and lies 2.8 Å off the site, and one N atom has moved 1.4 Å off its site.", "At a charge of −4 it can rearrange, but the best such structure that was found misses being stable by 0.75 eV where it comes nearest: it has 3 B at 2.09 to 2.51 Å, where N had 3 B at 1.44 Å (of which 1 B is now 2.68 Å away), and lies 1.4 Å off the site, and one B atom has moved 2.0 Å off its site.", "The defect's own relaxation in DD-RSH-CAM gained 0.08 eV at +2, 0.23 eV at +1, 0.11 eV at 0, 0.11 eV at −1, 0.11 eV at −2, 0.13 eV at −3 and 0.14 eV at −4.", "At a charge of +1 the defect can capture an electron from the conduction-band bottom, which frees 3.50 eV. The atoms then move, by 3.6 amu^½ Å in mass-weighted distance, and give 1.36 eV to phonons, so the emission peaks at 2.14 eV. Of that relaxation, 0.13 eV is the correction for the cell's size, mostly for the ions' polarisation beyond it. The motion and its forces are only those within the cell. By the forces that set off that motion, the phonons' mean energy is 65 meV, and so the Huang–Rhys factor is 21. That makes the band 0.70 eV wide at half its height in the cold, and 0.76 eV at 300 K. The two states' parabolas cross 0.84 eV up, which is the classical barrier to capture without light. Any error in DD-RSH-CAM's gap passes into these energies. Stiff modes rule the phonons' mean energy, so the Huang–Rhys factor is a lower bound. This hybrid's light, as it's calculated here, wasn't checked against measurement.", "Each layer's mean position in its plane was held, since in a supercell one defect can make whole layers slide, as it couldn't in a large crystal. That near the conduction-band bottom, and at so high a charge, (−2/−3) may not lie in the gap at all, given the error of the correction for the cell's size.", "At a charge of −3 it has moved so far that it is really an interstitial beside a vacancy."]}, "run_times": ["HSE06 single point, with a search for lower states, in our DFT code (96 atoms): 127 s on 8 vCPUs (AMD EPYC).", "HSE06 relaxation, with a search for lower states, in our DFT code, 3 runs (96 atoms): 59 to 575 s each on 8 vCPUs (AMD EPYC, Intel Xeon).", "HSE06 band edges of the host in our DFT code (4 atoms): 4 s on 16 vCPUs (AMD EPYC).", "HSE06 relaxation, with a search for lower states, in our DFT code, 6 runs (96 atoms): 12 to 23 s each on one H200.", "DD-RSH-CAM single point, with a search for lower states, in our DFT code (96 atoms): 214 s on 8 vCPUs (AMD EPYC).", "DD-RSH-CAM relaxation, with a search for lower states, in our DFT code, 3 runs (96 atoms): 92 to 612 s each on 8 vCPUs (AMD EPYC).", "DD-RSH-CAM band edges of the host in our DFT code (4 atoms): 5 s on 16 vCPUs (AMD EPYC).", "DD-RSH-CAM relaxation, with a search for lower states, in our DFT code, 6 runs (96 atoms): 19 to 48 s each on one H200.", "HSE06 single point, with a search for lower states, in our DFT code (96 atoms): 10 s on one H200.", "DD-RSH-CAM single point, with a search for lower states, in our DFT code (96 atoms): 10 s on one H200.", "HSE06 single point of a reference in our DFT code, 2 runs (2 to 4 atoms): 8 to 24 s each on 8 vCPUs (AMD EPYC).", "r²SCAN+rVV10 single point, with a search for lower states, in our DFT code, 5 runs (96 atoms): 33 to 133 s each on 8 vCPUs (AMD EPYC).", "r²SCAN+rVV10 single point of a reference in our DFT code, 2 runs (2 to 4 atoms): 3 s each on 8 vCPUs (AMD EPYC).", "G₀W₀ of the host in our DFT code (4 atoms): 4 s on 32 vCPUs (AMD EPYC).", "G₀W₀ of a doped supercell in our DFT code, 3 runs (96 atoms): 32 to 85 s each on 16 vCPUs (AMD EPYC)."]}